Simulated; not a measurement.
{"formula": "BaSr2Ge4", "space_group": "Immm", "property": "relaxed structure and formation energy", "method": {"name": "r²SCAN", "program": "dft", "known_error": "On alloys and other crystals with few anions or none in our tests, it missed measured formation enthalpies by 0.05 eV per atom and volumes by 1.5% on average. Its competing phases and elements may have used any of our builds. Put on one zero, their energies agreed within 0.13 meV per atom in nine of ten, but about one magnetic run in fifty ended in another state."}, "notes": ["A learned potential took the relaxation's first steps, and DFT finished it. No distortion of lower symmetry was looked for, except any that an order of spins or orbitals brings, so the crystal may be unstable against one.", "The hull is built from a list of measured and predicted phases of these elements, in the same method. Most of those were relaxed by a learned potential and then loosely by DFT, which in a few left the potential's cell as it was.", "The states at the Fermi level are averaged over about 0.1 eV.", "A label such as Ge1 counts that element's sites, in the structure's order.", "The formation energy is relative to bcc Ba, fcc Sr (ferromagnetic in r²SCAN, unlike the real metal; the moments lower that metal by about 8 meV per Sr atom) and diamond Ge.", "Our list of phases has no other structure of this formula, so none was compared."], "structure": {"cell": {"a": 4.203, "b": 4.937, "c": 19.151}, "sites": [["Ba", "2a", 0, 0, 0], ["Sr", "4j", 0.5, 0, 0.182], ["Ge", "4i", 0, 0, 0.4299], ["Ge", "4j", 0.5, 0, 0.3521]], "relaxed_in": "r²SCAN", "before_relaxation": {"source": "a calculated one from the Alexandria database", "space_group": "Immm", "cell": {"a": 4.271, "b": 4.929, "c": 19.312}, "sites": [["Ba", "2a", 0, 0, 0], ["Sr", "4j", 0.5, 0, 0.1822], ["Ge", "4i", 0, 0, 0.43], ["Ge", "4j", 0.5, 0, 0.3522]]}}, "values": {"formation_energy_eV_per_atom": -0.649, "energy_above_hull_meV_per_atom": 33, "cohesive_energy_eV_per_atom": 3.67, "band_gap_eV": 0.0, "states_at_fermi_level_per_eV_per_atom": 0.41, "unenhanced_sommerfeld_coefficient_mJ_per_K2_per_mol_of_atoms": 0.97, "density_g_per_cm3": 5.04, "volume_Å3_per_atom": 28.39, "magnetic_order": "none", "dimensions_of_bonding": 3, "is_polar": false, "nearest_neighbours_Å": {"Ge–Ge": 2.58, "Sr–Ge": 3.26, "Ba–Ge": 3.51}, "neighbours": {"Ba": "12 Ge (8 at 3.51 and 4 at 3.76 Å), 4 Sr at 4.07 Å and 2 Ba at 4.20 Å", "Sr": "7 Ge (1 at 3.26, 2 at 3.27 and 4 at 3.31 Å) and 2 Ba at 4.07 Å", "Ge1": "3 Ge (2 at 2.58 and 1 at 2.69 Å), 2 Sr at 3.27 Å and 4 Ba at 3.51 Å", "Ge2": "2 Ge at 2.58 Å (109° apart), 5 Sr (1 at 3.26 and 4 at 3.31 Å) and 2 Ba at 3.76 Å"}, "lowest_mixture_of_other_formulas": [{"formula": "SrGe", "space_group": "Cmcm", "share_of_atoms": 0.571, "formation_energy_eV_per_atom": -0.721, "structure_is_from": "the Materials Project"}, {"formula": "BaGe2", "space_group": "Pnma", "share_of_atoms": 0.429, "formation_energy_eV_per_atom": -0.631, "structure_is_from": "the Materials Project"}], "energy_above_that_mixture_meV_per_atom": 33}, "notes_on_the_results": {"notes": ["The relaxed crystal is itself among the listed phases, one from Alexandria.", "No moments survive from a start with parallel spins."]}, "run_times": {"relaxation_and_ground_state": ["The learned potential PET-MAD, first guess at the structure, which DFT may not use (7 atoms): 16 s on 4 vCPUs (AMD EPYC).", "r²SCAN single point, 4 runs (7 atoms): from 9 s (160 k-points, light settings) to 15 s (480 k-points) on 4 vCPUs (AMD EPYC), summing to 49 s.", "r²SCAN relaxation (7 atoms, 240 k-points, 5 steps): 9 s on 16 vCPUs (AMD EPYC).", "r²SCAN single point with band energies (7 atoms, 240 k-points, bands at 186 k-points): 12 s on 16 vCPUs (AMD EPYC).", "Together these used 9.9 vCPU-minutes."]}}